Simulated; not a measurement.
{"material": "amorphous Ba₀.₆Al₀.₄O₀.₇₃N₀.₃₁ on GaN", "family": "amorphous insulators on GaN and silicon carbide", "design": {"channel": "GaN", "host": "Ba", "guest": "Al", "share": 0.4, "nitrogen": 0.3}, "what": "one periodic stack of amorphous Ba₀.₆Al₀.₄O₀.₇₃N₀.₃₁ and GaN(0001), with two interfaces", "formula": "Al22Ba33Ga120H18N140O45", "method": "Quenched from the melt with the learned potential PET-MAD, and partly relaxed in r²SCAN with the channel's inner planes held. The barriers use this stack's line-up, HSE06 edges for the channel, and dielectric-dependent PBE0 edges for the vibrating glass. The channel is two mirrored halves, whose backs are capped with hydrogen and face each other across a gap.", "check_against_measurements": {"summary": "Barriers for holes were compared with 18 photoemission values from three groups, mostly of simple oxides on GaN. A change of insulator within one group's values was 0.63 eV off, against 1.03 eV for predicting no change, but among the metal oxides alone it was hardly better than predicting no change. Barriers for electrons failed the same check (1.6 eV off, no better than no change), and oxynitrides, the interface's own dipole and the other properties are unchecked.", "properties": {"barrier for holes": {"bar": "missed, with an error in a change of 0.63 eV, where 0.5 was allowed and predicting no change gives 1.03", "least_change_taken_as_resolved": "0.65 eV"}}, "failed": {"barrier for electrons": "an error in a change of 1.63 eV, against a bar of 0.50 and 1.60 for predicting no change"}}, "known_limit": "Against 12 measured cases on GaN and SiC, ten of this method's conduction edges were within about 0.8 eV, as often high as low. MgO's was about 3 eV too low, and that of an oxide of Al and Ti 1.5 eV too high. So a change in the barrier for electrons between insulators was no better than predicting none.", "caveats": ["By our own rule, a cell is partly crystallised if its cations' strongest Bragg peak is over half a perfect crystal's. Glassy ones have 0.15 to 0.4 of it, and some lie between.", "The hybrid's gaps of these glasses can miss those of real films by about 2 eV either way. Silica's is 9.9 eV against a measured 8.9 (Afanas'ev and Stesmans, 2000), and MgO's barriers on GaN are 2.3 eV for holes and 0.1 for electrons, against a measured 1.2 and 2.8 (Supardan and colleagues, 2019)."], "quench_ps": 13.8, "partly_crystallised": false, "strongest_bragg_peak_of_the_cations": 0.227, "barriers_ev": {"electrons": 0.839, "holes": -1.027}, "r2scan_gap_at_one_k_point_ev": 0.689, "largest_force_left_ev_angstrom": 0.082, "structure_from_learned_potential": {"lattice_angstrom": [[9.567, 5.524, 0.0], [-9.567, 5.524, 0.0], [0.0, 0.0, 52.342]], "sites_fractional": [["Ga", 0.9996, 0.497, 0.535], ["Ga", 0.1659, 0.8366, 0.5262], ["Ga", 0.0038, 0.0057, 0.5388], ["Ga", 0.1675, 0.3302, 0.5381], ["Ga", 0.3347, 0.668, 0.5362], ["Ga", 0.331, 0.1679, 0.5367], ["Ga", 0.5001, 0.5005, 0.5293], ["Ga", 0.6702, 0.8366, 0.5379], ["Ga", 0.5026, 0.9996, 0.5358], ["Ga", 0.6725, 0.3357, 0.5374], ["Ga", 0.8364, 0.6701, 0.537], ["Ga", 0.8344, 0.1655, 0.5358], ["N", 0.166, 0.6668, 0.5234], ["N", 0.3367, 0.0034, 0.5236], ["N", 0.1679, 0.1677, 0.5234], ["N", 0.3327, 0.5006, 0.5235], ["N", 0.5004, 0.8314, 0.5238], ["N", 0.5035, 0.3331, 0.5247], ["N", 0.6686, 0.6682, 0.524], ["N", 0.8365, 0.0014, 0.5237], ["N", 0.6676, 0.1688, 0.5237], ["N", 0.8359, 0.5039, 0.5242], ["N", 0.9986, 0.8364, 0.523], ["N", 0.0016, 0.3323, 0.5237], ["Ga", 0.1665, 0.6639, 0.4853], ["Ga", 0.3371, 0.0035, 0.4854], ["Ga", 0.1657, 0.1664, 0.4868], ["Ga", 0.3309, 0.4992, 0.4858], ["Ga", 0.5008, 0.833, 0.4867], ["Ga", 0.5008, 0.3316, 0.4861], ["Ga", 0.6686, 0.6692, 0.486], ["Ga", 0.8342, 0.0006, 0.4869], ["Ga", 0.6678, 0.1673, 0.4866], ["Ga", 0.8334, 0.5005, 0.4867], ["Ga", 0.9966, 0.8344, 0.4855], ["Ga", 0.0001, 0.3319, 0.4865], ["N", 0.0, 0.5, 0.4742], ["N", 0.1667, 0.8333, 0.4742], ["N", 0.0, 0.0, 0.4742], ["N", 0.1667, 0.3333, 0.4742], ["N", 0.3333, 0.6667, 0.4742], ["N", 0.3333, 0.1667, 0.4742], ["N", 0.5, 0.5, 0.4742], ["N", 0.6667, 0.8333, 0.4742], ["N", 0.5, 0.0, 0.4742], ["N", 0.6667, 0.3333, 0.4742], ["N", 0.8333, 0.6667, 0.4742], ["N", 0.8333, 0.1667, 0.4742], ["Ga", 0.0, 0.5, 0.4368], ["Ga", 0.1667, 0.8333, 0.4368], ["Ga", 0.0, 0.0, 0.4368], ["Ga", 0.1667, 0.3333, 0.4368], ["Ga", 0.3333, 0.6667, 0.4368], ["Ga", 0.3333, 0.1667, 0.4368], ["Ga", 0.5, 0.5, 0.4368], ["Ga", 0.6667, 0.8333, 0.4368], ["Ga", 0.5, 0.0, 0.4368], ["Ga", 0.6667, 0.3333, 0.4368], ["Ga", 0.8333, 0.6667, 0.4368], ["Ga", 0.8333, 0.1667, 0.4368], ["N", 0.1667, 0.6667, 0.4246], ["N", 0.3333, 1.0, 0.4246], ["N", 0.1667, 0.1667, 0.4246], ["N", 0.3333, 0.5, 0.4246], ["N", 0.5, 0.8333, 0.4246], ["N", 0.5, 0.3333, 0.4246], ["N", 0.6667, 0.6667, 0.4246], ["N", 0.8333, 1.0, 0.4246], ["N", 0.6667, 0.1667, 0.4246], ["N", 0.8333, 0.5, 0.4246], ["N", 0.0, 0.8333, 0.4246], ["N", 1.0, 0.3333, 0.4246], ["Ga", 0.1667, 0.6667, 0.3872], ["Ga", 0.3333, 1.0, 0.3872], ["Ga", 0.1667, 0.1667, 0.3872], ["Ga", 0.3333, 0.5, 0.3872], ["Ga", 0.5, 0.8333, 0.3872], ["Ga", 0.5, 0.3333, 0.3872], ["Ga", 0.6667, 0.6667, 0.3872], ["Ga", 0.8333, 1.0, 0.3872], ["Ga", 0.6667, 0.1667, 0.3872], ["Ga", 0.8333, 0.5, 0.3872], ["Ga", 0.0, 0.8333, 0.3872], ["Ga", 1.0, 0.3333, 0.3872], ["N", 0.0, 0.5, 0.375], ["N", 0.1667, 0.8333, 0.375], ["N", 0.0, 0.0, 0.375], ["N", 0.1667, 0.3333, 0.375], ["N", 0.3333, 0.6667, 0.375], ["N", 0.3333, 0.1667, 0.375], ["N", 0.5, 0.5, 0.375], ["N", 0.6667, 0.8333, 0.375], ["N", 0.5, 0.0, 0.375], ["N", 0.6667, 0.3333, 0.375], ["N", 0.8333, 0.6667, 0.375], ["N", 0.8333, 0.1667, 0.375], ["Ga", 0.0, 0.5, 0.3376], ["Ga", 0.1667, 0.8333, 0.3376], ["Ga", 0.0, 0.0, 0.3376], ["Ga", 0.1667, 0.3333, 0.3376], ["Ga", 0.3333, 0.6667, 0.3376], ["Ga", 0.3333, 0.1667, 0.3376], ["Ga", 0.5, 0.5, 0.3376], ["Ga", 0.6667, 0.8333, 0.3376], ["Ga", 0.5, 0.0, 0.3376], ["Ga", 0.6667, 0.3333, 0.3376], ["Ga", 0.8333, 0.6667, 0.3376], ["Ga", 0.8333, 0.1667, 0.3376], ["N", 0.1667, 0.6667, 0.3253], ["N", 0.3333, 1.0, 0.3253], ["N", 0.1667, 0.1667, 0.3253], ["N", 0.3333, 0.5, 0.3253], ["N", 0.5, 0.8333, 0.3253], ["N", 0.5, 0.3333, 0.3253], ["N", 0.6667, 0.6667, 0.3253], ["N", 0.8333, 1.0, 0.3253], ["N", 0.6667, 0.1667, 0.3253], ["N", 0.8333, 0.5, 0.3253], ["N", 0.0, 0.8333, 0.3253], ["N", 1.0, 0.3333, 0.3253], ["H", 0.3333, 1.0, 0.3058], ["H", 0.1667, 0.1667, 0.3058], ["H", 0.3333, 0.5, 0.3058], ["H", 0.5, 0.8333, 0.3058], ["H", 0.6667, 0.6667, 0.3058], ["H", 0.6667, 0.1667, 0.3058], ["H", 0.8333, 0.5, 0.3058], ["H", 0.0, 0.8333, 0.3058], ["H", 1.0, 0.3333, 0.3058], ["Ga", 0.9986, 0.5026, 0.9987], ["Ga", 0.1687, 0.8475, 0.0007], ["Ga", 0.0102, 0.9932, 0.0025], ["Ga", 0.1683, 0.3376, 0.999], ["Ga", 0.339, 0.674, 0.9965], ["Ga", 0.312, 0.141, 1.0], ["Ga", 0.4891, 0.4943, 0.9972], ["Ga", 0.6811, 0.8302, 0.0005], ["Ga", 0.4966, 0.0033, 0.9972], ["Ga", 0.6632, 0.3339, 0.0057], ["Ga", 0.8238, 0.6823, 0.0002], ["Ga", 0.838, 0.1651, 0.0014], ["N", 0.1672, 0.6731, 0.0097], ["N", 0.3397, 0.9982, 0.0151], ["N", 0.165, 0.1706, 0.0131], ["N", 0.3324, 0.5046, 0.0118], ["N", 0.5119, 0.841, 0.0098], ["N", 0.4878, 0.3229, 0.0093], ["N", 0.6507, 0.6526, 0.0135], ["N", 0.8413, 0.0003, 0.0128], ["N", 0.6684, 0.1677, 0.0113], ["N", 0.8295, 0.5082, 0.0098], ["N", 0.9946, 0.8243, 0.0146], ["N", 0.9998, 0.3378, 0.0126], ["Ga", 0.168, 0.6681, 0.0483], ["Ga", 0.3346, 0.9998, 0.0508], ["Ga", 0.1666, 0.1682, 0.0501], ["Ga", 0.3334, 0.5013, 0.0488], ["Ga", 0.5011, 0.8341, 0.0482], ["Ga", 0.496, 0.3325, 0.0493], ["Ga", 0.664, 0.6644, 0.0501], ["Ga", 0.8341, 0.9997, 0.0501], ["Ga", 0.6659, 0.164, 0.0498], ["Ga", 0.8355, 0.5033, 0.0495], ["Ga", 0.9998, 0.8321, 0.051], ["Ga", 0.0011, 0.3343, 0.0495], ["N", 0.0, 0.5, 0.0618], ["N", 0.1667, 0.8333, 0.0618], ["N", 0.0, 0.0, 0.0618], ["N", 0.1667, 0.3333, 0.0618], ["N", 0.3333, 0.6667, 0.0618], ["N", 0.3333, 0.1667, 0.0618], ["N", 0.5, 0.5, 0.0618], ["N", 0.6667, 0.8333, 0.0618], ["N", 0.5, 0.0, 0.0618], ["N", 0.6667, 0.3333, 0.0618], ["N", 0.8333, 0.6667, 0.0618], ["N", 0.8333, 0.1667, 0.0618], ["Ga", 0.0, 0.5, 0.0992], ["Ga", 0.1667, 0.8333, 0.0992], ["Ga", 0.0, 0.0, 0.0992], ["Ga", 0.1667, 0.3333, 0.0992], ["Ga", 0.3333, 0.6667, 0.0992], ["Ga", 0.3333, 0.1667, 0.0992], ["Ga", 0.5, 0.5, 0.0992], ["Ga", 0.6667, 0.8333, 0.0992], ["Ga", 0.5, 0.0, 0.0992], ["Ga", 0.6667, 0.3333, 0.0992], ["Ga", 0.8333, 0.6667, 0.0992], ["Ga", 0.8333, 0.1667, 0.0992], ["N", 0.1667, 0.6667, 0.1115], ["N", 0.3333, 1.0, 0.1115], ["N", 0.1667, 0.1667, 0.1115], ["N", 0.3333, 0.5, 0.1115], ["N", 0.5, 0.8333, 0.1115], ["N", 0.5, 0.3333, 0.1115], ["N", 0.6667, 0.6667, 0.1115], ["N", 0.8333, 1.0, 0.1115], ["N", 0.6667, 0.1667, 0.1115], ["N", 0.8333, 0.5, 0.1115], ["N", 0.0, 0.8333, 0.1115], ["N", 1.0, 0.3333, 0.1115], ["Ga", 0.1667, 0.6667, 0.1489], ["Ga", 0.3333, 1.0, 0.1489], ["Ga", 0.1667, 0.1667, 0.1489], ["Ga", 0.3333, 0.5, 0.1489], ["Ga", 0.5, 0.8333, 0.1489], ["Ga", 0.5, 0.3333, 0.1489], ["Ga", 0.6667, 0.6667, 0.1489], ["Ga", 0.8333, 1.0, 0.1489], ["Ga", 0.6667, 0.1667, 0.1489], ["Ga", 0.8333, 0.5, 0.1489], ["Ga", 0.0, 0.8333, 0.1489], ["Ga", 1.0, 0.3333, 0.1489], ["N", 0.0, 0.5, 0.1611], ["N", 0.1667, 0.8333, 0.1611], ["N", 0.0, 0.0, 0.1611], ["N", 0.1667, 0.3333, 0.1611], ["N", 0.3333, 0.6667, 0.1611], ["N", 0.3333, 0.1667, 0.1611], ["N", 0.5, 0.5, 0.1611], ["N", 0.6667, 0.8333, 0.1611], ["N", 0.5, 0.0, 0.1611], ["N", 0.6667, 0.3333, 0.1611], ["N", 0.8333, 0.6667, 0.1611], ["N", 0.8333, 0.1667, 0.1611], ["Ga", 0.0, 0.5, 0.1985], ["Ga", 0.1667, 0.8333, 0.1985], ["Ga", 0.0, 0.0, 0.1985], ["Ga", 0.1667, 0.3333, 0.1985], ["Ga", 0.3333, 0.6667, 0.1985], ["Ga", 0.3333, 0.1667, 0.1985], ["Ga", 0.5, 0.5, 0.1985], ["Ga", 0.6667, 0.8333, 0.1985], ["Ga", 0.5, 0.0, 0.1985], ["Ga", 0.6667, 0.3333, 0.1985], ["Ga", 0.8333, 0.6667, 0.1985], ["Ga", 0.8333, 0.1667, 0.1985], ["N", 0.1667, 0.6667, 0.2107], ["N", 0.3333, 1.0, 0.2107], ["N", 0.1667, 0.1667, 0.2107], ["N", 0.3333, 0.5, 0.2107], ["N", 0.5, 0.8333, 0.2107], ["N", 0.5, 0.3333, 0.2107], ["N", 0.6667, 0.6667, 0.2107], ["N", 0.8333, 1.0, 0.2107], ["N", 0.6667, 0.1667, 0.2107], ["N", 0.8333, 0.5, 0.2107], ["N", 0.0, 0.8333, 0.2107], ["N", 1.0, 0.3333, 0.2107], ["H", 0.3333, 1.0, 0.2302], ["H", 0.1667, 0.1667, 0.2302], ["H", 0.3333, 0.5, 0.2302], ["H", 0.5, 0.8333, 0.2302], ["H", 0.6667, 0.6667, 0.2302], ["H", 0.6667, 0.1667, 0.2302], ["H", 0.8333, 0.5, 0.2302], ["H", 0.0, 0.8333, 0.2302], ["H", 1.0, 0.3333, 0.2302], ["Ba", 0.0834, 0.8764, 0.889], ["O", 0.0132, 0.4529, 0.7764], ["O", 0.0326, 0.4851, 0.6666], ["Ba", 0.2812, 0.5894, 0.6848], ["Al", 0.7157, 0.1882, 0.8476], ["Ba", 0.0957, 0.9146, 0.8125], ["O", 0.9993, 0.1207, 0.7262], ["N", 0.6918, 0.2331, 0.8798], ["Al", 0.6958, 0.5926, 0.8563], ["O", 0.0032, 0.4739, 0.5709], ["N", 0.6504, 0.4735, 0.7684], ["O", 0.2198, 0.7656, 0.7747], ["Al", 0.0153, 0.6404, 0.6722], ["Al", 0.605, 0.332, 0.8674], ["N", 0.7201, 0.4519, 0.8398], ["N", 0.0175, 0.0046, 0.5745], ["O", 0.7036, 0.3514, 0.5723], ["Ba", 0.4686, 0.8519, 0.8077], ["Ba", 0.4348, 0.9898, 0.8872], ["N", 0.291, 0.8853, 0.8427], ["O", 0.6201, 0.6781, 0.8404], ["Ba", 0.6472, 0.7299, 0.931], ["O", 0.8773, 0.8992, 0.9052], ["N", 0.2397, 0.5991, 0.8187], ["Al", 0.1725, 0.1709, 0.5855], ["O", 0.0065, 0.6527, 0.6358], ["O", 0.9725, 0.4632, 0.964], ["Al", 0.9991, 0.3221, 0.9554], ["Al", 0.8429, 0.332, 0.5854], ["Al", 0.0211, 0.4952, 0.6329], ["O", 0.8354, 0.8231, 0.6188], ["Ba", 0.4511, 0.4001, 0.8054], ["O", 0.6372, 0.9909, 0.6167], ["Ba", 0.388, 0.5843, 0.8661], ["N", 0.1696, 0.346, 0.963], ["O", 0.2695, 0.8469, 0.9281], ["Al", 0.1736, 0.6949, 0.8387], ["Ba", 0.0975, 0.9366, 0.6459], ["Al", 0.1633, 0.4806, 0.5839], ["N", 0.8615, 0.3502, 0.6195], ["Ba", 0.7654, 0.5521, 0.6127], ["O", 0.8581, 0.1597, 0.9665], ["Ba", 0.1243, 0.59, 0.9242], ["Ba", 0.199, 0.1041, 0.752], ["Al", 0.326, 0.5059, 0.9497], ["N", 0.5792, 0.1086, 0.8244], ["N", 0.0095, 0.6432, 0.8158], ["N", 0.4555, 0.012, 0.9622], ["O", 0.7986, 0.8033, 0.9741], ["Ba", 0.7313, 0.7447, 0.6716], ["N", 0.1765, 0.3327, 0.5737], ["O", 0.8097, 0.1668, 0.5722], ["Ba", 0.4417, 0.9059, 0.6533], ["Ba", 0.4873, 0.7009, 0.6071], ["Ba", 0.1598, 0.7841, 0.5896], ["O", 0.2701, 0.6526, 0.7312], ["O", 0.1755, 0.5331, 0.616], ["Al", 0.911, 0.5804, 0.8455], ["N", 0.1799, 0.7971, 0.6828], ["O", 0.3037, 0.9372, 0.7319], ["O", 0.4789, 0.4952, 0.9614], ["Ba", 0.6258, 0.4565, 0.7206], ["Ba", 0.4451, 0.598, 0.7527], ["Ba", 0.6976, 0.1725, 0.9314], ["N", 0.1709, 0.9872, 0.9752], ["Al", 0.291, 0.9728, 0.6988], ["Ba", 0.0277, 0.3359, 0.8774], ["Ba", 0.716, 0.3126, 0.6669], ["Al", 0.0803, 0.137, 0.696], ["O", 0.872, 0.1952, 0.8397], ["O", 0.2491, 0.3499, 0.7665], ["O", 0.0563, 0.5979, 0.8658], ["O", 0.2549, 0.0778, 0.9232], ["O", 0.3012, 0.9355, 0.6214], ["Ba", 0.0775, 0.3751, 0.7353], ["Ba", 0.4114, 0.3341, 0.9159], ["O", 0.606, 0.488, 0.8829], ["Ba", 0.7862, 0.6802, 0.7947], ["O", 0.5099, 0.9932, 0.5704], ["O", 0.2949, 0.6448, 0.5705], ["O", 0.4815, 0.6486, 0.6536], ["Al", 0.1205, 0.6106, 0.7932], ["O", 0.1866, 0.1736, 0.6191], ["N", 0.6895, 0.8554, 0.5732], ["O", 0.9553, 0.0422, 0.672], ["O", 0.321, 0.1679, 0.5713], ["O", 0.0873, 0.0517, 0.8559], ["O", 0.5064, 0.858, 0.7588], ["O", 0.2527, 0.3463, 0.8489], ["O", 0.9541, 0.8747, 0.7646], ["Al", 0.3373, 0.8154, 0.748], ["O", 0.8502, 0.7017, 0.5714], ["O", 0.1903, 0.0607, 0.6998], ["N", 0.3065, 0.1499, 0.8152], ["O", 0.8776, 0.7175, 0.8573], ["O", 0.6277, 0.6853, 0.7172], ["Al", 0.6622, 0.0005, 0.5835], ["Ba", 0.7531, 0.3403, 0.7931], ["Ba", 0.0153, 0.0574, 0.9419], ["Al", 0.408, 0.0847, 0.8341], ["Al", 0.2592, 0.1902, 0.8489], ["Ba", 0.1015, 0.3224, 0.8087], ["O", 0.4557, 0.0813, 0.6838], ["Al", 0.2863, 0.9909, 0.9484], ["Ba", 0.0252, 0.727, 0.7321], ["O", 0.555, 0.8993, 0.9213], ["Ba", 0.4863, 0.1677, 0.6043], ["Ba", 0.7752, 0.9189, 0.7399], ["O", 0.5714, 0.373, 0.6404], ["O", 0.964, 0.2977, 0.9224], ["O", 0.1941, 0.3219, 0.6921], ["Al", 0.8508, 0.8547, 0.5852], ["Al", 0.4206, 0.8493, 0.9446], ["N", 0.3218, 0.5103, 0.9137], ["Ba", 0.8247, 0.9409, 0.8623], ["Ba", 0.9156, 0.1228, 0.628], ["N", 0.4167, 0.1974, 0.8637], ["N", 0.3552, 0.6799, 0.9606], ["Ba", 0.3463, 0.3562, 0.6509], ["N", 0.8498, 0.5833, 0.6901]]}, "structure_after_r2scan": {"lattice_angstrom": [[9.567, 5.524, 0.0], [-9.567, 5.524, 0.0], [0.0, 0.0, 52.342]], "sites_fractional": [["Ga", 0.9994, 0.4957, 0.5354], ["Ga", 0.1658, 0.8356, 0.5272], ["Ga", 0.0039, 0.0048, 0.5391], ["Ga", 0.1676, 0.329, 0.5384], ["Ga", 0.3352, 0.6676, 0.5366], ["Ga", 0.3307, 0.167, 0.5373], ["Ga", 0.4997, 0.4997, 0.5297], ["Ga", 0.6701, 0.836, 0.5382], ["Ga", 0.5033, 0.9992, 0.5361], ["Ga", 0.6726, 0.3346, 0.5378], ["Ga", 0.8358, 0.6689, 0.5373], ["Ga", 0.8345, 0.1645, 0.5362], ["N", 0.1659, 0.6659, 0.5235], ["N", 0.3367, 0.0026, 0.5238], ["N", 0.1683, 0.167, 0.5234], ["N", 0.3325, 0.4999, 0.5235], ["N", 0.5004, 0.8308, 0.5238], ["N", 0.5034, 0.3324, 0.5248], ["N", 0.6684, 0.6674, 0.524], ["N", 0.8365, 0.0011, 0.5238], ["N", 0.6683, 0.1684, 0.5237], ["N", 0.836, 0.503, 0.5243], ["N", 0.9986, 0.8353, 0.5231], ["N", 0.0013, 0.3312, 0.5237], ["Ga", 0.1664, 0.6641, 0.4857], ["Ga", 0.3368, 0.0032, 0.4859], ["Ga", 0.1657, 0.1664, 0.487], ["Ga", 0.331, 0.4992, 0.4861], ["Ga", 0.5009, 0.833, 0.487], ["Ga", 0.5008, 0.3315, 0.4865], ["Ga", 0.6685, 0.6692, 0.4863], ["Ga", 0.8342, 0.0008, 0.4871], ["Ga", 0.6679, 0.1673, 0.4868], ["Ga", 0.8335, 0.5005, 0.487], ["Ga", 0.9969, 0.8344, 0.4859], ["Ga", 0.9999, 0.3316, 0.4868], ["N", 0.0, 0.5, 0.4742], ["N", 0.1667, 0.8333, 0.4742], ["N", 0.0, 0.0, 0.4742], ["N", 0.1667, 0.3333, 0.4742], ["N", 0.3333, 0.6667, 0.4742], ["N", 0.3333, 0.1667, 0.4742], ["N", 0.5, 0.5, 0.4742], ["N", 0.6667, 0.8333, 0.4742], ["N", 0.5, 0.0, 0.4742], ["N", 0.6667, 0.3333, 0.4742], ["N", 0.8333, 0.6667, 0.4742], ["N", 0.8333, 0.1667, 0.4742], ["Ga", 0.0, 0.5, 0.4368], ["Ga", 0.1667, 0.8333, 0.4368], ["Ga", 0.0, 0.0, 0.4368], ["Ga", 0.1667, 0.3333, 0.4368], ["Ga", 0.3333, 0.6667, 0.4368], ["Ga", 0.3333, 0.1667, 0.4368], ["Ga", 0.5, 0.5, 0.4368], ["Ga", 0.6667, 0.8333, 0.4368], ["Ga", 0.5, 0.0, 0.4368], ["Ga", 0.6667, 0.3333, 0.4368], ["Ga", 0.8333, 0.6667, 0.4368], ["Ga", 0.8333, 0.1667, 0.4368], ["N", 0.1667, 0.6667, 0.4246], ["N", 0.3333, 1.0, 0.4246], ["N", 0.1667, 0.1667, 0.4246], ["N", 0.3333, 0.5, 0.4246], ["N", 0.5, 0.8333, 0.4246], ["N", 0.5, 0.3333, 0.4246], ["N", 0.6667, 0.6667, 0.4246], ["N", 0.8333, 1.0, 0.4246], ["N", 0.6667, 0.1667, 0.4246], ["N", 0.8333, 0.5, 0.4246], ["N", 0.0, 0.8333, 0.4246], ["N", 1.0, 0.3333, 0.4246], ["Ga", 0.1667, 0.6667, 0.3872], ["Ga", 0.3333, 1.0, 0.3872], ["Ga", 0.1667, 0.1667, 0.3872], ["Ga", 0.3333, 0.5, 0.3872], ["Ga", 0.5, 0.8333, 0.3872], ["Ga", 0.5, 0.3333, 0.3872], ["Ga", 0.6667, 0.6667, 0.3872], ["Ga", 0.8333, 1.0, 0.3872], ["Ga", 0.6667, 0.1667, 0.3872], ["Ga", 0.8333, 0.5, 0.3872], ["Ga", 0.0, 0.8333, 0.3872], ["Ga", 1.0, 0.3333, 0.3872], ["N", 0.0, 0.5, 0.375], ["N", 0.1667, 0.8333, 0.375], ["N", 0.0, 0.0, 0.375], ["N", 0.1667, 0.3333, 0.375], ["N", 0.3333, 0.6667, 0.375], ["N", 0.3333, 0.1667, 0.375], ["N", 0.5, 0.5, 0.375], ["N", 0.6667, 0.8333, 0.375], ["N", 0.5, 0.0, 0.375], ["N", 0.6667, 0.3333, 0.375], ["N", 0.8333, 0.6667, 0.375], ["N", 0.8333, 0.1667, 0.375], ["Ga", 0.0, 0.5, 0.3376], ["Ga", 0.1667, 0.8333, 0.3376], ["Ga", 0.0, 0.0, 0.3376], ["Ga", 0.1667, 0.3333, 0.3376], ["Ga", 0.3333, 0.6667, 0.3376], ["Ga", 0.3333, 0.1667, 0.3376], ["Ga", 0.5, 0.5, 0.3376], ["Ga", 0.6667, 0.8333, 0.3376], ["Ga", 0.5, 0.0, 0.3376], ["Ga", 0.6667, 0.3333, 0.3376], ["Ga", 0.8333, 0.6667, 0.3376], ["Ga", 0.8333, 0.1667, 0.3376], ["N", 0.1667, 0.6667, 0.3253], ["N", 0.3333, 1.0, 0.3253], ["N", 0.1667, 0.1667, 0.3253], ["N", 0.3333, 0.5, 0.3253], ["N", 0.5, 0.8333, 0.3253], ["N", 0.5, 0.3333, 0.3253], ["N", 0.6667, 0.6667, 0.3253], ["N", 0.8333, 1.0, 0.3253], ["N", 0.6667, 0.1667, 0.3253], ["N", 0.8333, 0.5, 0.3253], ["N", 0.0, 0.8333, 0.3253], ["N", 1.0, 0.3333, 0.3253], ["H", 0.3333, 1.0, 0.3058], ["H", 0.1667, 0.1667, 0.3058], ["H", 0.3333, 0.5, 0.3058], ["H", 0.5, 0.8333, 0.3058], ["H", 0.6667, 0.6667, 0.3058], ["H", 0.6667, 0.1667, 0.3058], ["H", 0.8333, 0.5, 0.3058], ["H", 0.0, 0.8333, 0.3058], ["H", 1.0, 0.3333, 0.3058], ["Ga", 0.9989, 0.5022, 0.9984], ["Ga", 0.1681, 0.8475, 0.0008], ["Ga", 0.0102, 0.9919, 0.0011], ["Ga", 0.1683, 0.338, 0.999], ["Ga", 0.3401, 0.6738, 0.9969], ["Ga", 0.3115, 0.1409, 0.9999], ["Ga", 0.4893, 0.4946, 0.9974], ["Ga", 0.6811, 0.8302, 0.0002], ["Ga", 0.4954, 0.003, 0.9974], ["Ga", 0.6632, 0.3332, 0.0055], ["Ga", 0.8237, 0.682, 0.0001], ["Ga", 0.8381, 0.1653, 0.0014], ["N", 0.1672, 0.673, 0.0098], ["N", 0.3388, 0.9983, 0.0153], ["N", 0.1643, 0.1699, 0.013], ["N", 0.3327, 0.5044, 0.0121], ["N", 0.5125, 0.8415, 0.0102], ["N", 0.4883, 0.3231, 0.0096], ["N", 0.6511, 0.6532, 0.0136], ["N", 0.8417, 0.0001, 0.0126], ["N", 0.6684, 0.1675, 0.0116], ["N", 0.8297, 0.5077, 0.0099], ["N", 0.9941, 0.8244, 0.0147], ["N", 0.9996, 0.3381, 0.0128], ["Ga", 0.1678, 0.6681, 0.0481], ["Ga", 0.3345, 0.9999, 0.0508], ["Ga", 0.1661, 0.1679, 0.0497], ["Ga", 0.3333, 0.5012, 0.0487], ["Ga", 0.5015, 0.8344, 0.048], ["Ga", 0.4956, 0.3323, 0.049], ["Ga", 0.664, 0.6647, 0.05], ["Ga", 0.8345, 0.9996, 0.0497], ["Ga", 0.6659, 0.1641, 0.0496], ["Ga", 0.8355, 0.5035, 0.0492], ["Ga", 0.9997, 0.8325, 0.0508], ["Ga", 0.0012, 0.3344, 0.0494], ["N", 0.0, 0.5, 0.0618], ["N", 0.1667, 0.8333, 0.0618], ["N", 0.0, 0.0, 0.0618], ["N", 0.1667, 0.3333, 0.0618], ["N", 0.3333, 0.6667, 0.0618], ["N", 0.3333, 0.1667, 0.0618], ["N", 0.5, 0.5, 0.0618], ["N", 0.6667, 0.8333, 0.0618], ["N", 0.5, 0.0, 0.0618], ["N", 0.6667, 0.3333, 0.0618], ["N", 0.8333, 0.6667, 0.0618], ["N", 0.8333, 0.1667, 0.0618], ["Ga", 0.0, 0.5, 0.0992], ["Ga", 0.1667, 0.8333, 0.0992], ["Ga", 0.0, 0.0, 0.0992], ["Ga", 0.1667, 0.3333, 0.0992], ["Ga", 0.3333, 0.6667, 0.0992], ["Ga", 0.3333, 0.1667, 0.0992], ["Ga", 0.5, 0.5, 0.0992], ["Ga", 0.6667, 0.8333, 0.0992], ["Ga", 0.5, 0.0, 0.0992], ["Ga", 0.6667, 0.3333, 0.0992], ["Ga", 0.8333, 0.6667, 0.0992], ["Ga", 0.8333, 0.1667, 0.0992], ["N", 0.1667, 0.6667, 0.1115], ["N", 0.3333, 1.0, 0.1115], ["N", 0.1667, 0.1667, 0.1115], ["N", 0.3333, 0.5, 0.1115], ["N", 0.5, 0.8333, 0.1115], ["N", 0.5, 0.3333, 0.1115], ["N", 0.6667, 0.6667, 0.1115], ["N", 0.8333, 1.0, 0.1115], ["N", 0.6667, 0.1667, 0.1115], ["N", 0.8333, 0.5, 0.1115], ["N", 0.0, 0.8333, 0.1115], ["N", 1.0, 0.3333, 0.1115], ["Ga", 0.1667, 0.6667, 0.1489], ["Ga", 0.3333, 1.0, 0.1489], ["Ga", 0.1667, 0.1667, 0.1489], ["Ga", 0.3333, 0.5, 0.1489], ["Ga", 0.5, 0.8333, 0.1489], ["Ga", 0.5, 0.3333, 0.1489], ["Ga", 0.6667, 0.6667, 0.1489], ["Ga", 0.8333, 1.0, 0.1489], ["Ga", 0.6667, 0.1667, 0.1489], ["Ga", 0.8333, 0.5, 0.1489], ["Ga", 0.0, 0.8333, 0.1489], ["Ga", 1.0, 0.3333, 0.1489], ["N", 0.0, 0.5, 0.1611], ["N", 0.1667, 0.8333, 0.1611], ["N", 0.0, 0.0, 0.1611], ["N", 0.1667, 0.3333, 0.1611], ["N", 0.3333, 0.6667, 0.1611], ["N", 0.3333, 0.1667, 0.1611], ["N", 0.5, 0.5, 0.1611], ["N", 0.6667, 0.8333, 0.1611], ["N", 0.5, 0.0, 0.1611], ["N", 0.6667, 0.3333, 0.1611], ["N", 0.8333, 0.6667, 0.1611], ["N", 0.8333, 0.1667, 0.1611], ["Ga", 0.0, 0.5, 0.1985], ["Ga", 0.1667, 0.8333, 0.1985], ["Ga", 0.0, 0.0, 0.1985], ["Ga", 0.1667, 0.3333, 0.1985], ["Ga", 0.3333, 0.6667, 0.1985], ["Ga", 0.3333, 0.1667, 0.1985], ["Ga", 0.5, 0.5, 0.1985], ["Ga", 0.6667, 0.8333, 0.1985], ["Ga", 0.5, 0.0, 0.1985], ["Ga", 0.6667, 0.3333, 0.1985], ["Ga", 0.8333, 0.6667, 0.1985], ["Ga", 0.8333, 0.1667, 0.1985], ["N", 0.1667, 0.6667, 0.2107], ["N", 0.3333, 1.0, 0.2107], ["N", 0.1667, 0.1667, 0.2107], ["N", 0.3333, 0.5, 0.2107], ["N", 0.5, 0.8333, 0.2107], ["N", 0.5, 0.3333, 0.2107], ["N", 0.6667, 0.6667, 0.2107], ["N", 0.8333, 1.0, 0.2107], ["N", 0.6667, 0.1667, 0.2107], ["N", 0.8333, 0.5, 0.2107], ["N", 0.0, 0.8333, 0.2107], ["N", 1.0, 0.3333, 0.2107], ["H", 0.3333, 1.0, 0.2302], ["H", 0.1667, 0.1667, 0.2302], ["H", 0.3333, 0.5, 0.2302], ["H", 0.5, 0.8333, 0.2302], ["H", 0.6667, 0.6667, 0.2302], ["H", 0.6667, 0.1667, 0.2302], ["H", 0.8333, 0.5, 0.2302], ["H", 0.0, 0.8333, 0.2302], ["H", 1.0, 0.3333, 0.2302], ["Ba", 0.0815, 0.8706, 0.8879], ["O", 0.0108, 0.4426, 0.7777], ["O", 0.0287, 0.4796, 0.6666], ["Ba", 0.2764, 0.5829, 0.6856], ["Al", 0.7119, 0.174, 0.8479], ["Ba", 0.0948, 0.908, 0.8114], ["O", 0.9952, 0.1154, 0.7267], ["N", 0.6936, 0.2287, 0.8796], ["Al", 0.6905, 0.5855, 0.856], ["O", 0.0024, 0.4708, 0.571], ["N", 0.6511, 0.4674, 0.7685], ["O", 0.2152, 0.7568, 0.7756], ["Al", 0.0134, 0.6356, 0.6724], ["Al", 0.6034, 0.3243, 0.867], ["N", 0.715, 0.4462, 0.8396], ["N", 0.0169, 0.0029, 0.5745], ["O", 0.703, 0.3492, 0.5725], ["Ba", 0.4653, 0.8409, 0.8083], ["Ba", 0.4321, 0.9833, 0.8876], ["N", 0.2862, 0.8775, 0.8439], ["O", 0.6159, 0.673, 0.8403], ["Ba", 0.6431, 0.7269, 0.93], ["O", 0.8728, 0.8952, 0.9048], ["N", 0.2347, 0.5909, 0.8199], ["Al", 0.1717, 0.1686, 0.5859], ["O", 0.0044, 0.649, 0.6358], ["O", 0.9724, 0.4641, 0.9637], ["Al", 0.9987, 0.3227, 0.9551], ["Al", 0.8419, 0.33, 0.5857], ["Al", 0.0187, 0.4912, 0.633], ["O", 0.8354, 0.8225, 0.6189], ["Ba", 0.4524, 0.3895, 0.8047], ["O", 0.6362, 0.9891, 0.6169], ["Ba", 0.3845, 0.5799, 0.8652], ["N", 0.1699, 0.3486, 0.9632], ["O", 0.2679, 0.8429, 0.9294], ["Al", 0.1683, 0.6881, 0.8391], ["Ba", 0.0977, 0.9328, 0.6471], ["Al", 0.1633, 0.4792, 0.584], ["N", 0.8589, 0.3467, 0.6198], ["Ba", 0.7614, 0.549, 0.6133], ["O", 0.8581, 0.1617, 0.9667], ["Ba", 0.1268, 0.5867, 0.9225], ["Ba", 0.196, 0.0985, 0.752], ["Al", 0.3281, 0.5061, 0.9499], ["N", 0.5751, 0.099, 0.8249], ["N", 0.0062, 0.6373, 0.8163], ["N", 0.4532, 0.0132, 0.9628], ["O", 0.8011, 0.8039, 0.9742], ["Ba", 0.731, 0.7417, 0.6722], ["N", 0.178, 0.3317, 0.5739], ["O", 0.809, 0.1649, 0.5723], ["Ba", 0.4417, 0.9021, 0.6551], ["Ba", 0.4876, 0.7009, 0.6084], ["Ba", 0.1551, 0.778, 0.5911], ["O", 0.2656, 0.6431, 0.7321], ["O", 0.1738, 0.5319, 0.616], ["Al", 0.9056, 0.5741, 0.8455], ["N", 0.1785, 0.7898, 0.6829], ["O", 0.2961, 0.9263, 0.7326], ["O", 0.4792, 0.4932, 0.9619], ["Ba", 0.6238, 0.4534, 0.7206], ["Ba", 0.4443, 0.5925, 0.7532], ["Ba", 0.6979, 0.1733, 0.9305], ["N", 0.1692, 0.9864, 0.9756], ["Al", 0.2845, 0.9632, 0.6995], ["Ba", 0.0226, 0.3307, 0.8765], ["Ba", 0.7185, 0.3126, 0.6672], ["Al", 0.0749, 0.129, 0.6964], ["O", 0.8686, 0.1829, 0.8396], ["O", 0.2494, 0.3455, 0.7667], ["O", 0.0496, 0.5919, 0.8663], ["O", 0.2491, 0.0732, 0.9234], ["O", 0.3016, 0.9303, 0.6222], ["Ba", 0.075, 0.3693, 0.7364], ["Ba", 0.4039, 0.329, 0.9141], ["O", 0.6042, 0.4811, 0.8829], ["Ba", 0.7822, 0.6738, 0.7952], ["O", 0.5108, 0.9922, 0.5705], ["O", 0.2948, 0.6427, 0.5707], ["O", 0.4797, 0.6425, 0.654], ["Al", 0.1163, 0.6017, 0.7941], ["O", 0.1821, 0.1692, 0.6195], ["N", 0.6893, 0.8539, 0.5735], ["O", 0.9479, 0.033, 0.6727], ["O", 0.3212, 0.1675, 0.5717], ["O", 0.0848, 0.0452, 0.8559], ["O", 0.5013, 0.8497, 0.7594], ["O", 0.2513, 0.3384, 0.8501], ["O", 0.9481, 0.8692, 0.7649], ["Al", 0.3314, 0.8059, 0.7487], ["O", 0.8477, 0.6991, 0.5716], ["O", 0.1816, 0.0489, 0.7003], ["N", 0.304, 0.1422, 0.8156], ["O", 0.8723, 0.7109, 0.8571], ["O", 0.6242, 0.6811, 0.7172], ["Al", 0.6615, 0.9986, 0.5839], ["Ba", 0.7514, 0.3316, 0.7935], ["Ba", 0.0129, 0.0588, 0.94], ["Al", 0.4035, 0.0746, 0.8345], ["Al", 0.2575, 0.1825, 0.8491], ["Ba", 0.1026, 0.3137, 0.8091], ["O", 0.4502, 0.0741, 0.6849], ["Al", 0.2829, 0.9884, 0.9485], ["Ba", 0.0188, 0.7184, 0.7326], ["O", 0.5567, 0.9012, 0.9225], ["Ba", 0.4853, 0.163, 0.6053], ["Ba", 0.7701, 0.9142, 0.7403], ["O", 0.5677, 0.3652, 0.64], ["O", 0.9641, 0.2929, 0.9223], ["O", 0.1898, 0.3126, 0.692], ["Al", 0.8506, 0.8526, 0.5855], ["Al", 0.4211, 0.85, 0.9454], ["N", 0.3242, 0.5134, 0.9141], ["Ba", 0.8235, 0.9329, 0.8608], ["Ba", 0.9123, 0.1165, 0.6292], ["N", 0.4137, 0.1885, 0.8645], ["N", 0.361, 0.6813, 0.9613], ["Ba", 0.3444, 0.3514, 0.6515], ["N", 0.8466, 0.5776, 0.6898]]}, "definitions": "The barrier for holes is the channel's valence edge less the insulator's, and that for electrons is the insulator's conduction edge less the channel's. By our own rule, the glass's valence edge passes over one filled level for every 20 anions, which in oxides usually puts it 0.2 to 0.7 eV under the highest, and with nitrogen can put it further. Its conduction edge passes over up to as many empty levels that are spread over fewer than ten atoms.", "run_times": ["r²SCAN and HSE06 on the channel's crystal (4 atoms): 11 s on 16 vCPUs (Intel Xeon).", "melt, quench and vibrations of the glass with PET-MAD, 6 runs (102 atoms): 1,482 to 1,594 s each on 4 vCPUs (AMD EPYC).", "r²SCAN relaxation of the glass in the DFT code, 6 runs (102 atoms): 341 to 949 s each on 16 vCPUs (Intel Xeon).", "levels of the glass in the DFT code, once with HSE06 and twice with dielectric-dependent PBE0, 6 runs (102 atoms): 366 to 526 s each on 16 vCPUs (Intel Xeon).", "melt and quench of the insulator on the channel with PET-MAD, 10 runs (288 atoms): 949 to 1,962 s each on 16 vCPUs (AMD EPYC, Intel Xeon).", "r²SCAN relaxation of the stack in the DFT code, 10 runs (378 atoms): 636 to 1,596 s each on 16 vCPUs (Intel Xeon)."]}